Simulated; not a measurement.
{"formula": "Ce2UN3", "space_group": "Immm", "property": "magnetic ground state among collinear orders", "method": {"name": "r²SCAN", "program": "dft", "known_error": "On compounds of Ce, Yb and the actinides in our tests, it told rightly whether a magnet has a net moment or is an antiferromagnet in 29 of 41, and gave moments to 30 of 43 that have no magnetic order. Its competing phases and elements may have used any of our builds. Put on one zero, their energies agreed within 0.13 meV per atom in nine of ten, but about one magnetic run in fifty ended in another state."}, "notes": ["The moments are spins alone, and a site's is that within a sphere whose radius is about 0.4 of its atom's shortest bond.", "A label such as N2 counts that element's sites, in the structure's order.", "The values with spin–orbit coupling rest on a further run, with no atom moved and the spins started along c. All the others leave it out. A small change in an actinide's spin doesn't show that the coupling matters little.", "r²SCAN leaves the 4f electron of trivalent Ce at the Fermi level, which can make an insulator a metal. A partly filled 4f shell has several states in r²SCAN, and a calculation can end in one that is up to 0.1 eV per atom above the lowest.", "A partly filled 5f shell has several states in r²SCAN, and a calculation can end in one that is up to 0.1 eV per atom above the lowest, with another gap and another ranking of the magnetic orders. In our tests, r²SCAN's volumes for metals with moments on uranium ran from 4% too small to 7% too large. In our tests against measurement, r²SCAN bound U₂N₃ too strongly, by 0.12 to 0.15 eV per atom, though it had UN's formation energy right.", "The moments on uranium are the spins alone, without the orbital moment, which opposes the spin and is usually as large or larger. The real moments on uranium, and their order, may be quite different, and in many such metals they vanish.", "DFT can miss strong correlation in the 5f bands of uranium, so the real states at the Fermi level may be quite different.", "r²SCAN can give a metal moments that are too large, or that the real one lacks, and can choose the wrong order.", "The moment on Ce is the spin alone, without the orbital moment, which opposes the spin and is usually larger."], "caution": "Some of these results are doubtful; see the notes after them.", "structure": {"cell": {"a": 3.52, "b": 5.031, "c": 10.651}, "sites": [["Ce", "4i", 0, 0, 0.3318], ["U", "2a", 0, 0, 0], ["N", "2d", 0.5, 0, 0.5], ["N", "4j", 0.5, 0, 0.1461]], "relaxed_in": "r²SCAN", "starting_structure": "a calculated one from the Alexandria database"}, "values": {"magnetic_order": "antiferromagnetic", "kind_of_order_is_decided_in_this_method": true, "net_moment_μB_per_formula_unit": 0.0, "site_moments_μB": {"Ce": [0.57, -0.57], "U": [1.19, -1.19], "N2": [0.06, -0.06]}, "with_spin_orbit": {"sizes_of_spin_moments_μB": {"Ce": 0.54, "U": 0.99}}, "without_it_on_the_same_k_points": {"sizes_of_spin_moments_μB": {"Ce": 0.56, "U": 1.2}}, "list_of_orders": [{"order": "the ground state's order (spins opposed in none of the U–U pairs at 3.54 Å, none at 5.03 Å, 2/3 at 6.15 Å, 2/3 of the Ce–Ce pairs at 3.54 Å, none at 3.57 Å, none of the Ce–U pairs at 3.54 Å and all at 3.56 Å)", "energy_meV_per_magnetic_atom": -3.5}, {"order": "Ce opposed to U (spins opposed in none of the U–U pairs at 3.54 Å, none at 5.03 Å, none at 6.15 Å, none of the Ce–Ce pairs at 3.54 Å, none at 3.57 Å, all of the Ce–U pairs at 3.54 Å and all at 3.56 Å)", "energy_meV_per_magnetic_atom": 0}, {"order": "spins opposed in all of the U–U pairs at 3.54 Å, none at 5.03 Å, 2/3 at 6.15 Å, 2/3 of the Ce–Ce pairs at 3.54 Å, all at 3.57 Å, all of the Ce–U pairs at 3.54 Å and half at 3.56 Å", "energy_meV_per_magnetic_atom": 4.1}, {"order": "spins opposed in none of the U–U pairs at 3.54 Å, all at 5.03 Å, 2/3 at 6.15 Å, 1/3 of the Ce–Ce pairs at 3.54 Å, all at 3.57 Å, all of the Ce–U pairs at 3.54 Å and half at 3.56 Å", "energy_meV_per_magnetic_atom": 15.8}]}, "ground_state": {"method": "r²SCAN", "program": "dft", "energy_above_hull_meV_per_atom": 10}, "notes_on_the_results": {"notes": ["By their coarse meshes of k-points, the list's energies can be several meV off.", "U spins are parallel out to 5.03 Å, and opposed in 2/3 of the U–U pairs at 6.14 Å and in none at 7.04 Å. Ce spins are opposed in 2/3 of the Ce–Ce pairs at 3.53 Å and in none at 3.58 Å. The spins form alternating (010) layers, 2.5 Å apart. The pairs of U spins that N bridges at over 140° are U–N–U at 5.03 Å (180°), all parallel.", "This is the lowest state found from 12 collinear starts. The list's distances and energies, per Ce or U atom, are from rougher runs with fewer k-points, on the structure relaxed from parallel spins. With the two compared states relaxed and with the full k-points, this state lies 3.6 meV per Ce or U atom below the state that parallel spins led to. Some spins of a parallel start turned over by themselves, so there is no relaxed parallel state to compare with. The list leaves out further states, from +12.7 up."]}}